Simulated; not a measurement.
{"material": "amorphous SiO₂/largely crystalline HfO₂ with an oxide layer of 75% Th and 25% Mo", "family": "dipole layers between amorphous silica and largely crystalline hafnia", "design": {"dopant": "Mo", "codopant": "Th", "share": 75}, "added_cations_1e14_per_cm2": {"Mo": 1.81, "Th": 5.44}, "method": "Learned potentials made this structure. NEP89 quenched the two films, and PET-MAD relaxed them, and then, with every mass set to 25 u, melted the middle of the stack at 5000 K, held it at 3200 K for 4.5 ps, cooled it to 1400 K in 9 ps and then to 100 K, and relaxed it. r²SCAN at 500 eV (PAW, Γ point, dipole correction) then relaxed it for up to 12 steps, towards 0.12 eV/Å. Atoms tagged 0 stayed where the potentials put them, and those tagged 2 moved as one body. The undoped stacks' and crystalline oxides' values were calculated beforehand in the DFT code, with the same PAW files. A threshold shift is the vacuum step of a blank, which is the same stack with a layer of HfO₂, less this stack's.", "check_against_measurements": "This method missed its check: for six elements, differences between mean shifts were 0.32 V off, where 0.25 was allowed and predicting no change gives 0.44. That supports a large change's direction, and not its size. The other quantities are unchecked. No measured shift was compared for Mo. No measured shift was compared for Th.", "limits": "There is no silicon channel, gate metal or fixed charge, and the layer was put at the interface by hand. The potentials have no explicit long-range electrostatics. PET-MAD's energies favour large dipoles more than r²SCAN's do, so it probably exaggerates differences between layers. The slab's free faces can set its gap. The melt's height is fixed by an assumed volume for each oxide, which the added thickness mostly repeats.", "note": "This is one small glass. Its step scatters from glass to glass by 0.6 to 1.2 V, depending on the layer, so only the mean of many is a prediction. A state's shares are as the DFT code divides it among the atoms, and another division would give other shares.", "zero_of_the_shifts": "The blank only adds HfO₂ to HfO₂, which should shift nothing, yet its vacuum step lies 0.26 ± 0.05 V from that of the stack with no layer, for an unknown cause. So the zero of these shifts is unsure by about that much, and those from the blank were mostly more negative than the measured ones.", "threshold_shift_of_all_cells_V": {"mean": -0.302, "standard_error": 0.068, "cells": 125, "mean_from_the_stack_with_no_layer": -0.033}, "r2SCAN": {"vacuum_step_hafnia_less_silica_eV": -0.55, "slab_gap_eV": 1.851, "highest_filled_state_shares": {"O": 0.96, "Si": 0.0, "Hf": 0.04, "Th": 0.0, "Mo": 0.0}, "lowest_empty_state_shares": {"O": 0.37, "Si": 0.01, "Hf": 0.0, "Th": 0.05, "Mo": 0.57}, "threshold_shift_V": -1.038, "largest_force_left_eV_per_angstrom": 0.078, "dopants": {"Mo": {"effective_coordination_number": 4.3, "oxygen_bond_angstrom": 1.809, "share_of_its_oxygens_on_Si": 0.33, "share_of_its_oxygens_on_Hf": 0.11}, "Th": {"effective_coordination_number": 5.53, "oxygen_bond_angstrom": 2.319, "share_of_its_oxygens_on_Si": 0.26, "share_of_its_oxygens_on_Hf": 0.52}}, "Si_O_Si_bridges": 43, "oxygens_on_one_Si": 10, "O_O_bonds": 0}, "structure_from_the_learned_potentials": {"cell_angstrom": [10.5, 10.5, 30.0], "elements": "O Si O O Si O O O O O O O Si Si O O Si Si O O Si O O O O O O Si Si O Si Si O Si Si Si O Si O O O Si Si O O O O O Si Si O O Si Si O O O O O O Si O O O O Si O O O O Si O O O O Hf O O Hf O O O O O O O Hf O O O O O O Hf O O O O Hf O O O Hf Hf O O Hf Hf O O O O O O O O Hf O Hf O Hf Hf O Hf O Hf O Hf O Hf Hf O Hf O O Hf O Hf Hf O O Hf O Hf O O Th O O O O O O Mo O Th Th O O Mo O Th O O O O Th Th O O", "tags": "11101010001001110000010010011111101100010101111100010010000101001011001012222211221111222121212211221211112221111112122212222121211121212221121111111111111111111111111111", "positions_angstrom": [[2.473, 5.439, 10.169], [1.976, 6.609, 11.128], [10.359, 1.625, 10.85], [10.174, 3.996, 5.298], [4.808, 2.426, 11.241], [6.128, 1.006, 5.776], [5.627, 3.115, 12.471], [4.032, 7.667, 8.4], [0.287, 7.834, 7.614], [8.171, 8.088, 7.964], [5.762, 1.545, 10.3], [9.475, 1.37, 5.69], [5.433, 10.312, 6.671], [3.02, 4.084, 9.537], [9.783, 8.553, 9.96], [8.6, 10.36, 11.755], [9.619, 8.668, 8.364], [2.504, 10.096, 6.932], [2.319, 4.42, 5.677], [2.261, 8.677, 6.13], [0.765, 8.012, 6.07], [6.814, 6.902, 10.003], [1.303, 0.606, 6.559], [10.314, 9.224, 5.459], [8.434, 7.291, 11.934], [5.412, 8.695, 6.353], [7.575, 3.194, 5.6], [1.272, 3.628, 13.951], [4.006, 10.271, 11.947], [4.311, 3.702, 10.416], [7.102, 6.458, 11.534], [8.783, 1.274, 10.941], [10.153, 4.09, 9.925], [4.936, 7.294, 7.096], [7.22, 3.576, 12.513], [0.602, 3.069, 10.78], [6.409, 2.52, 7.903], [6.594, 1.3, 8.964], [6.242, 6.45, 7.543], [1.925, 2.924, 9.842], [8.523, 5.543, 8.522], [9.861, 7.757, 11.365], [10.264, 0.127, 6.343], [8.11, 1.129, 9.49], [0.959, 3.514, 12.33], [5.196, 10.308, 13.076], [7.458, 4.873, 11.585], [5.87, 6.712, 12.516], [9.132, 2.937, 6.007], [0.816, 5.0, 5.931], [6.099, 10.469, 8.153], [2.265, 7.974, 10.332], [6.217, 2.586, 6.277], [9.75, 4.507, 8.396], [2.607, 6.595, 12.621], [9.269, 3.171, 7.611], [0.504, 5.069, 7.529], [4.152, 6.164, 6.219], [0.719, 6.55, 5.366], [4.307, 9.529, 10.511], [3.755, 4.588, 6.45], [2.786, 4.095, 14.336], [2.544, 9.824, 8.524], [3.454, 4.271, 8.013], [0.359, 6.501, 11.248], [7.463, 6.754, 8.535], [3.679, 1.381, 11.726], [8.083, 2.414, 11.821], [3.888, 0.28, 6.53], [4.923, 3.544, 5.951], [3.348, 8.744, 9.436], [9.679, 10.195, 7.806], [2.414, 1.655, 17.5], [2.735, 2.398, 22.682], [0.009, 2.39, 22.876], [4.139, 7.64, 23.172], [2.767, 0.641, 24.633], [8.018, 0.642, 24.633], [8.258, 1.03, 18.986], [3.638, 7.123, 18.384], [0.003, 5.886, 22.881], [8.013, 4.141, 24.647], [5.033, 2.083, 15.464], [1.237, 8.899, 16.705], [0.918, 2.356, 14.895], [0.988, 7.773, 19.597], [9.386, 4.137, 23.172], [2.763, 4.138, 24.642], [0.328, 0.635, 24.691], [9.698, 4.242, 20.99], [2.726, 5.884, 22.684], [3.621, 7.339, 15.054], [7.976, 5.884, 22.686], [5.384, 6.397, 17.511], [7.985, 2.4, 22.686], [0.009, 9.385, 22.873], [6.61, 0.388, 19.973], [4.398, 7.604, 20.94], [1.476, 2.389, 24.264], [8.015, 7.638, 24.637], [8.927, 9.526, 18.981], [5.574, 7.644, 24.702], [2.268, 8.551, 18.32], [4.781, 0.185, 14.979], [4.295, 0.669, 21.006], [9.761, 5.49, 18.583], [4.139, 4.141, 23.171], [6.727, 2.392, 24.269], [5.255, 9.389, 22.88], [8.959, 4.006, 16.616], [9.61, 0.722, 20.927], [7.246, 2.456, 17.784], [6.246, 8.278, 18.61], [6.869, 5.486, 18.425], [9.494, 7.601, 21.07], [0.324, 7.638, 24.696], [5.604, 2.36, 20.6], [5.579, 0.641, 24.694], [9.391, 7.636, 23.169], [5.572, 4.141, 24.7], [5.312, 9.25, 20.082], [4.144, 0.643, 23.168], [2.763, 7.638, 24.639], [6.723, 5.89, 24.272], [5.26, 2.393, 22.879], [8.213, 4.123, 18.69], [5.252, 5.892, 22.885], [10.282, 9.304, 20.369], [2.733, 9.388, 22.683], [3.69, 5.737, 20.22], [0.044, 6.012, 20.323], [9.761, 2.438, 18.854], [1.475, 9.385, 24.264], [6.416, 10.32, 16.047], [7.985, 9.388, 22.684], [0.105, 2.504, 20.654], [0.321, 4.136, 24.698], [9.396, 0.637, 23.166], [6.725, 9.39, 24.266], [1.915, 2.509, 20.153], [4.557, 4.09, 21.045], [1.471, 5.885, 24.268], [1.305, 10.281, 19.259], [2.998, 1.081, 19.41], [7.429, 2.938, 20.144], [0.248, 4.849, 14.551], [3.631, 3.466, 16.891], [1.836, 5.293, 20.172], [2.921, 10.288, 15.373], [8.893, 0.579, 16.959], [4.58, 2.234, 18.875], [7.485, 3.779, 14.072], [1.421, 4.85, 16.976], [9.189, 9.964, 13.494], [9.831, 6.867, 16.241], [7.445, 2.173, 15.67], [0.752, 0.706, 16.429], [10.458, 8.687, 12.565], [6.439, 7.314, 16.084], [10.325, 5.2, 16.327], [5.004, 5.008, 16.0], [4.444, 5.732, 13.89], [3.868, 9.757, 18.802], [2.754, 9.571, 12.658], [0.221, 10.093, 14.507], [8.197, 8.891, 14.389], [1.899, 8.422, 14.252], [7.789, 8.702, 16.882], [8.704, 1.072, 14.083], [4.248, 4.815, 18.492]]}, "structure_after_r2SCAN": {"cell_angstrom": [10.5, 10.5, 30.0], "elements": "O Si O O Si O O O O O O O Si Si O O Si Si O O Si O O O O O O Si Si O Si Si O Si Si Si O Si O O O Si Si O O O O O Si Si O O Si Si O O O O O O Si O O O O Si O O O O Si O O O O Hf O O Hf O O O O O O O Hf O O O O O O Hf O O O O Hf O O O Hf Hf O O Hf Hf O O O O O O O O Hf O Hf O Hf Hf O Hf O Hf O Hf O Hf Hf O Hf O O Hf O Hf Hf O O Hf O Hf O O Th O O O O O O Mo O Th Th O O Mo O Th O O O O Th Th O O", "tags": "11101010001001110000010010011111101100010101111100010010000101001011001012222211221111222121212211221211112221111112122212222121211121212221121111111111111111111111111111", "positions_angstrom": [[2.512, 5.431, 10.204], [1.965, 6.613, 11.12], [10.384, 1.626, 10.817], [10.174, 3.996, 5.298], [4.808, 2.397, 11.223], [6.128, 1.006, 5.776], [5.641, 3.039, 12.462], [4.032, 7.667, 8.4], [0.287, 7.834, 7.614], [8.171, 8.088, 7.964], [5.774, 1.505, 10.307], [9.475, 1.37, 5.69], [5.433, 10.312, 6.671], [3.043, 4.083, 9.542], [9.778, 8.534, 9.957], [8.56, 10.402, 11.663], [9.619, 8.668, 8.364], [2.504, 10.096, 6.932], [2.319, 4.42, 5.677], [2.261, 8.677, 6.13], [0.765, 8.012, 6.07], [6.788, 6.976, 9.972], [1.303, 0.606, 6.559], [10.314, 9.224, 5.459], [8.43, 7.225, 11.905], [5.412, 8.695, 6.353], [7.575, 3.194, 5.6], [1.24, 3.692, 13.924], [3.924, 10.279, 11.923], [4.348, 3.684, 10.391], [7.05, 6.5, 11.49], [8.8, 1.32, 10.878], [10.162, 4.098, 9.918], [4.936, 7.294, 7.096], [7.199, 3.607, 12.429], [0.619, 3.075, 10.761], [6.409, 2.52, 7.903], [6.594, 1.3, 8.964], [6.242, 6.45, 7.543], [1.937, 2.933, 9.82], [8.523, 5.543, 8.522], [9.846, 7.733, 11.356], [10.264, 0.127, 6.343], [8.131, 1.173, 9.428], [0.973, 3.531, 12.301], [5.114, 10.307, 13.048], [7.287, 4.897, 11.478], [5.834, 6.832, 12.462], [9.132, 2.937, 6.007], [0.816, 5.0, 5.931], [6.099, 10.469, 8.153], [2.227, 7.958, 10.288], [6.217, 2.586, 6.277], [9.75, 4.507, 8.396], [2.592, 6.649, 12.612], [9.269, 3.171, 7.611], [0.504, 5.069, 7.529], [4.152, 6.164, 6.219], [0.719, 6.55, 5.366], [4.275, 9.509, 10.515], [3.755, 4.588, 6.45], [2.758, 4.174, 14.296], [2.544, 9.824, 8.524], [3.454, 4.271, 8.013], [0.355, 6.485, 11.255], [7.463, 6.754, 8.535], [3.633, 1.391, 11.671], [8.126, 2.501, 11.726], [3.888, 0.28, 6.53], [4.923, 3.544, 5.951], [3.332, 8.734, 9.43], [9.679, 10.195, 7.806], [2.324, 1.752, 17.402], [2.721, 2.396, 22.49], [-0.005, 2.388, 22.685], [4.125, 7.637, 22.98], [2.753, 0.639, 24.441], [8.005, 0.639, 24.441], [8.211, 1.033, 18.823], [3.613, 7.114, 18.251], [-0.011, 5.884, 22.689], [7.999, 4.138, 24.456], [4.944, 2.093, 15.385], [1.156, 8.89, 16.597], [0.872, 2.428, 14.876], [1.029, 7.774, 19.511], [9.372, 4.134, 22.98], [2.749, 4.136, 24.45], [0.314, 0.633, 24.5], [9.637, 4.243, 20.746], [2.712, 5.882, 22.493], [3.593, 7.5, 15.013], [7.962, 5.882, 22.495], [5.415, 6.399, 17.452], [7.972, 2.398, 22.494], [-0.004, 9.382, 22.681], [6.57, 0.361, 19.764], [4.359, 7.614, 20.777], [1.463, 2.387, 24.072], [8.002, 7.635, 24.446], [8.935, 9.527, 18.783], [5.56, 7.642, 24.51], [2.254, 8.536, 18.172], [4.662, 0.19, 14.935], [4.284, 0.672, 20.828], [9.787, 5.54, 18.393], [4.125, 4.138, 22.98], [6.714, 2.39, 24.077], [5.241, 9.387, 22.688], [8.972, 4.023, 16.5], [9.591, 0.711, 20.752], [7.232, 2.515, 17.651], [6.212, 8.236, 18.453], [6.922, 5.479, 18.34], [9.466, 7.604, 20.877], [0.31, 7.636, 24.505], [5.574, 2.358, 20.418], [5.565, 0.638, 24.502], [9.377, 7.633, 22.977], [5.558, 4.138, 24.509], [5.287, 9.239, 19.909], [4.131, 0.64, 22.976], [2.75, 7.635, 24.447], [6.709, 5.887, 24.08], [5.246, 2.391, 22.687], [8.258, 4.122, 18.584], [5.238, 5.89, 22.694], [10.259, 9.302, 20.188], [2.719, 9.386, 22.492], [3.651, 5.739, 20.087], [0.049, 6.02, 20.163], [9.795, 2.383, 18.644], [1.462, 9.383, 24.072], [6.295, 10.3, 15.969], [7.971, 9.386, 22.493], [0.074, 2.493, 20.471], [0.308, 4.134, 24.506], [9.382, 0.634, 22.975], [6.712, 9.387, 24.074], [1.895, 2.45, 20.071], [4.541, 4.082, 20.875], [1.458, 5.882, 24.076], [1.285, 10.282, 19.053], [2.977, 1.076, 19.236], [7.443, 2.858, 19.984], [0.204, 4.911, 14.465], [3.554, 3.526, 16.768], [1.808, 5.234, 19.986], [2.788, 10.374, 15.324], [8.771, 0.591, 16.787], [4.544, 2.24, 18.706], [7.493, 3.868, 13.973], [1.417, 5.025, 16.829], [9.089, 9.995, 13.409], [9.722, 6.95, 16.067], [7.318, 2.241, 15.542], [0.639, 0.749, 16.404], [10.391, 8.699, 12.544], [6.436, 7.251, 15.951], [10.274, 5.297, 16.246], [4.989, 5.022, 15.908], [4.448, 5.87, 13.876], [3.848, 9.754, 18.628], [2.643, 9.623, 12.612], [0.077, 10.13, 14.486], [8.04, 8.903, 14.217], [1.79, 8.475, 14.239], [7.754, 8.712, 16.697], [8.554, 1.088, 13.984], [4.29, 4.833, 18.39]]}, "run_times": ["melt and quench of 2 cells with the learned potential PET-MAD, 64 runs (170 atoms): 2,316 to 6,025 s each on 4 vCPUs (AMD EPYC, Intel Xeon).", "r²SCAN relaxation, 127 runs (170 atoms): 137 to 1,621 s each on 16 vCPUs (AMD EPYC, Intel Xeon).", "HSE06 single point, 4 runs (170 atoms): 528 to 2,302 s each on 16 vCPUs (AMD EPYC, Intel Xeon)."]}